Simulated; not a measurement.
{"formula": "NaPb2IO6", "space_group": "P2_1/c", "property": "Seebeck coefficient against doping and temperature", "of": {"carriers": "holes"}, "method": {"name": "Boltzmann equation at a constant relaxation time, on r²SCAN's bands with spin–orbit coupling", "program": "The DFT code and BoltzTraP2 26.3.1", "known_error": "In our only tests with gaps over 1 eV in r²SCAN, on three oxides and TiCoSb, whose gaps reach 2.2 eV, it fell short of all 14 measured coefficients, typically by a third. Our checks add no k-points between the lines that a note describes, so a value can occasionally be off by several times what they show, above all where many bands cross near an edge, as in a supercell."}, "notes": ["Each mass is that of one parabolic band with as many holes and the same conductivity or Seebeck coefficient.", "The values without an axis are for grains of all orientations side by side. In so low a symmetry the axes are the conductivity's principal ones, which are found anew at each doping and temperature.", "While one sign of carrier conducts, the coefficient depends on how the relaxation time changes with energy, and not on its length. The second set of values has scattering in proportion to the density of states, which in doped crystals missed measurements by more, nearly always falling short, and sometimes had the wrong sign.", "Doping only moves the Fermi level in the static crystal's bands, which is crude at 10²¹ per cm³. Phonon drag and polarons are left out, and whether the crystal can be so doped or so heated isn't calculated.", "The remaining notes are on the crystal's structure and ground state.", "The gap in r²SCAN is typically 20 to 30% too narrow, by our tests.", "With spin–orbit coupling a gap in r²SCAN is usually too narrow, so it needn't be nearer the real one than the gap without."], "caution": "Some of these results are doubtful; see the notes after them.", "structure": {"cell": {"a": 6.023, "b": 5.687, "c": 10.15, "beta": 125.73}, "sites": [["Na", "2a", 0, 0, 0], ["Pb", "4e", 0.2652, 0.0142, 0.7589], ["I", "2d", 0.5, 0, 0.5], ["O", "4e", 0.2077, 0.0363, 0.2796], ["O", "4e", 0.3233, 0.2057, 0.5577], ["O", "4e", 0.3306, 0.7373, 0.5204]], "relaxed_in": "r²SCAN", "starting_structure": "a calculated one from the Materials Project"}, "values": {"net_doping_per_cm3": [1e+18, 1e+19, 1e+20, 1e+21], "seebeck_coefficient_microvolt_per_K": {"300 K": [702, 503, 306, 119], "600 K": [771, 572, 374, 180], "900 K": [809, 610, 412, 215]}, "seebeck_coefficient_with_scattering_by_density_of_states_microvolt_per_K": {"300 K": [659, 461, 265, 80], "600 K": [730, 532, 334, 140], "900 K": [774, 575, 377, 182]}, "seebeck_coefficient_by_axis_microvolt_per_K": {"best conducting": {"300 K": [704, 505, 307, 115], "600 K": [764, 566, 368, 171], "900 K": [800, 602, 404, 206]}, "second": {"300 K": [704, 506, 309, 125], "600 K": [773, 575, 377, 181], "900 K": [809, 611, 412, 215]}, "third": {"300 K": [685, 487, 292, 130], "600 K": [796, 598, 401, 215], "900 K": [842, 644, 446, 250]}}, "conductivity_over_relaxation_time_1e18_per_ohm_m_s": {"300 K": [0.012, 0.12, 1.2, 11], "600 K": [0.0092, 0.092, 0.91, 8.2], "900 K": [0.0069, 0.069, 0.69, 6.3]}, "conductivity_over_relaxation_time_by_axis_1e18_per_ohm_m_s": {"best conducting": {"300 K": [0.022, 0.22, 2.2, 20], "600 K": [0.016, 0.16, 1.6, 14], "900 K": [0.012, 0.12, 1.2, 11]}, "second": {"300 K": [0.011, 0.11, 1.1, 9.6], "600 K": [0.0081, 0.081, 0.8, 7.3], "900 K": [0.0062, 0.062, 0.61, 5.7]}, "third": {"300 K": [0.0042, 0.042, 0.41, 3.3], "600 K": [0.0033, 0.033, 0.33, 3.1], "900 K": [0.0029, 0.029, 0.29, 2.8]}}, "fermi_level_below_the_valence_band_top_eV": {"300 K": [-0.15, -0.09, -0.03, 0.05], "600 K": [-0.36, -0.24, -0.12, 0.02], "900 K": [-0.59, -0.41, -0.23, -0.04]}, "conductivity_mass_in_electron_masses": {"300 K": [2.3, 2.3, 2.3, 2.6], "600 K": [3.1, 3.1, 3.1, 3.4], "900 K": [4.1, 4.1, 4.1, 4.4]}, "seebeck_mass_in_electron_masses": {"300 K": [5.0, 5.0, 5.0, 4.5], "600 K": [4.3, 4.3, 4.3, 4.0], "900 K": [3.8, 3.8, 3.8, 3.6]}, "highest_power_factor_over_relaxation_time_1e10_W_per_m_K2_s": {"300 K": 17, "600 K": 26, "900 K": 29}, "doping_at_that_power_factor_per_cm3": {"300 K": 5e+20, "600 K": 1e+21, "900 K": 1e+21}, "seebeck_coefficient_at_that_power_factor_microvolt_per_K": {"300 K": 169, "600 K": 183, "900 K": 215}, "gap_of_these_bands_eV": 3.26}, "ground_state": {"method": "r²SCAN", "program": "dft", "energy_above_hull_meV_per_atom": 0, "magnetic_order": "none"}, "notes_on_the_results": {"notes": ["The bands have a gap of 3.26 eV, against a gap of 3.42 eV without spin–orbit coupling.", "Within 0.3 eV of their top, the valence bands have maxima at a point near k = (0.25, 0.5, −0.29) (2 valleys, shared by 2 bands), at Γ (one valley, 0.10 eV lower), at a point near k = (0.18, 0.44, 0.27) (2 valleys, 0.25 eV lower) and at the zone-boundary point k = (0, 0.5, 0.5) (one valley, 0.27 eV lower). Here k is in the reciprocal axes of the conventional cell. Valleys with a barrier of under 15 meV between them count as one. Where two bands cross, the interpolation can make the crossing look like a valley.", "The sums count the calculated bands' states within 1.2 eV of the band edges, with BoltzTraP2's limit on the Fermi function's argument (fd._FD_XMAX) set to 60. For the second set, our script finds the mean squared velocity at each energy in bins of 0.005 meV, on up to eight randomly shifted k-meshes.", "BoltzTraP2 interpolated the bands from 501 k-points that symmetry leaves distinct, and misses further points near the edges by about 1 meV. The crystal's lattice planes lie up to 8.2 Å apart, so each k-point near a band edge was put on a line of 16 across the zone, at right angles to those planes. As a check, the sums were repeated with lines of half as many, and with a Fourier series that is smoother from one line to the next, each time with other random shifts. That changes the given tables of Seebeck coefficients and conductivities by 1% or less, with a coefficient's size taken as at least 86 μV/K and at most 500.", "The highest power factor is sought among the dopings of 10¹⁷ to 10²¹ per cm³ that give the coefficient the carriers' own sign, and leave the Fermi level within 0.5 eV of the gap. At 900 K it is still rising at one of those limits."]}, "run_times": {"this_property": ["r²SCAN+SOC single point with band energies, 3 runs (20 atoms, 36 k-points): from 18 s (bands at 5 k-points) to 2.3 min (bands at 158 k-points) on 16 vCPUs (Intel Xeon), summing to 3.3 min.", "r²SCAN+SOC single point with band energies, 2 runs (20 atoms, 36 k-points, bands at 169 k-points): 63 s to 2.6 min each on 16 vCPUs (Intel Xeon).", "BoltzTraP2, band interpolation and Boltzmann transport, 3 runs (20 atoms, 16 bands): from 17 s (501 irreducible k-points) to 20 s (273 irreducible k-points) on 4 vCPUs (AMD EPYC), summing to 56 s.", "BoltzTraP2, band interpolation and search for valleys (20 atoms, 16 bands, 169 irreducible k-points): 4 s on 4 vCPUs (AMD EPYC).", "Together these used 1.9 vCPU-hours."]}}